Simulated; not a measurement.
{"material": "P4₂/mnm MoO₂(101) on Pm-3m SrTl(111)", "family": "joints between two conductors", "design": {"substrate": "SrTl", "film": "MoO2 P4_2/mnm", "fit": 1}, "method": "One abrupt interface between two stoichiometric slabs in vacuum, at 0 K, with the film strained to the substrate. Indices are on the axes of each space group's standard setting. Each crystal was relaxed beforehand in r²SCAN+rVV10 in VASP. The learned potential PET-MAD ranked its faces and endings, and with D3 chose the arrangement, and but for magnetic metals and some other magnets set the film's thinning and inner displacements and each slab's far face, which DFT holds as they are. r²SCAN+rVV10 in our DFT code (PAW, 480 eV, dipole correction) relaxed up to 6 Å on each side of the interface, and the same atoms of each slab alone, for up to three pairs of endings. The values are those of the pair with the highest work of separation less the cost of its two cuts, which is the potential's less what the bare slabs gain in DFT. That pair's bare substrate is then looked up in a table, made once beforehand, of the slabs that this library's calculations relaxed for the same cut of that face. The lowest in the same cell and on the same k-mesh is taken, unless one on another mesh, or in a smaller cell that tiles this one, is clearly lower. Any with more paired anions is passed over. The table's slab is run as it stands, in this cell and on this k-mesh, and here it's 0.08 J/m² lower than the search's own. So the work of separation, the substrate's bare levels and the contact potential are that slab's. The bare film is the search's own, and may not be its lowest.", "check_against_measurements": {"summary": "The works were compared with published values for 30 pairs. The 6 pairs of solid elements, whose values rest on estimated surface energies, were 0.27 J/m² off (root mean square), but the 24 of a metal on a carbide, nitride or boride, mostly measured as liquid drops and then raised by 28% (the median by which the solid metals' calculated surface energies exceed their liquids' measured surface tensions), were 1.3 J/m² too high on average, and their differences hardly beat predicting none (1.15 against 1.26 J/m²). The work functions of 41 faces, nearly all of elements, were 0.31 eV off, and 0.11 eV too low on average. Works between other compounds, and the distance, are unchecked. About a fifth of the library was added after this comparison: most of its magnets, ordered alloys and semimetals, every crystal of over 24 atoms, and those with Pr, Nd or a noble gas.", "properties": {"work of separation": {"bar": "missed, with an error in a change of 1.18 J/m², against a bar of 0.45 and 1.44 for predicting no change", "least_change_taken_as_resolved": "1.45 J/m²"}, "contact potential": {"bar": "missed, with an error in a change of 0.41 eV, against a bar of 0.30 and 0.82 for predicting no change", "least_change_taken_as_resolved": "0.45 eV"}}}, "warnings": ["MoO₂ is taken to have no magnetic order, and so has no spin here, whether or not r²SCAN would give it a moment.", "Nothing tests how far the two crystals would react in time, or whether this interface could be grown. Other faces, endings or oxygen contents can give very different values."], "caution": "Some of these results are doubtful; see the notes after them.", "substrate": {"formula": "SrTl", "space_group": "Pm-3m", "lattice_lengths_A": [4.033, 4.033, 4.033], "face": "(111)", "cells_in_the_ending": 1, "outer_planes_before_relaxing": "Tl, Sr at 1.2 Å, Tl at 2.3 Å", "on_the_relaxed_bare_face": "each element's outermost atom lies at a depth of 0.0 Å for Sr and 0.6 Å for Tl", "bare_work_function_eV": 2.63}, "film": {"formula": "MoO2", "space_group": "P4_2/mnm", "lattice_lengths_A": [4.912, 4.912, 2.706], "face": "(101)", "cells_in_the_ending": 1, "outer_planes_before_relaxing": "O₂, Mo₂ at 0.7 Å, O₂ at 1.3 Å, O₂ at 2.4 Å", "on_the_relaxed_bare_face": "each element's outermost atom lies at a depth of 0.0 Å for O and 0.5 Å for Mo", "note": "The lattice lengths are the unstrained crystal's, and the bare levels the strained film's.", "bare_work_function_eV": null}, "fit": "2 cells of MoO₂(101) on 2 of SrTl(111), with [10-1] along [10-1], in 56.3 Å² and 80 atoms; the film is strained by +1.7% and +0.6% in the plane and −0.7% along its normal", "values": {"work_of_separation_J_per_m2": 1.6, "shortest_distance_across_A": 2.39, "contact_potential_eV": null}, "standard_errors": {}, "definitions": {"work_of_separation_J_per_m2": "The energy to part the interface into two relaxed slabs, with the film still strained.", "shortest_distance_across_A": "The shortest distance between an atom of the substrate and one of the film.", "contact_potential_eV": "The film's work function less the substrate's, on the bare faces that join."}, "search": ["the learned potential PET-MAD, with D3's dispersion, relaxed 32 placings of 2 pairs of endings, and has a work of separation of 1.47 J/m² for this one, against its own bare slabs", "SrTl ends, before relaxing and in one cell of its face, in Tl, Sr at 1.2 Å, Tl at 2.3 Å", "MoO₂ ends, before relaxing and in one cell of its face, in O₂, Mo₂ at 0.7 Å, O₂ at 1.3 Å, O₂ at 2.4 Å"], "other_endings": null, "bonding": "shortest distance across 2.39 Å (O–Sr, the film's atom first); contacts within 1.17 times their covalent radii and 0.7 Å of both atoms' shortest: O–Sr 7.1 per nm² at 2.39–2.61 Å, Mo–Tl 5.3 per nm² at 2.83–3.41 Å", "structure": {"cell_A": [[5.704, 0.0, 0.0], [0.0, 9.879, 0.0], [0.0, 0.0, 35.84]], "symbols": "Sr Tl Sr Tl Sr Tl Sr Tl Sr Tl Sr Tl Sr Tl Sr Tl Sr Tl Sr Tl O O Mo Mo O O O O Mo Mo O O O O Mo Mo O O O O Mo Mo O O O O Mo Mo O O O O Mo Mo O O O O Mo Mo O O O O Mo Mo O O O O Mo Mo O O O O Mo Mo O O", "substrate_atoms": 20, "positions_from_the_learned_potential_A": [[2.85, 1.65, 6.65], [0.0, 0.01, 7.74], [0.0, 3.3, 8.95], [2.85, 1.65, 10.09], [5.7, 9.88, 11.27], [5.48, 3.24, 12.72], [2.58, 1.65, 13.57], [5.27, 0.02, 14.58], [1.06, 3.6, 16.85], [3.91, 1.76, 16.76], [5.7, 6.59, 6.65], [2.85, 4.95, 7.74], [2.85, 8.24, 8.95], [0.0, 6.59, 10.09], [2.85, 4.94, 11.27], [3.07, 8.19, 12.77], [0.27, 6.56, 13.57], [3.29, 4.87, 14.62], [1.76, 8.68, 16.77], [4.62, 6.71, 16.72], [0.48, 2.24, 29.19], [3.33, 2.03, 29.19], [1.74, 1.07, 28.48], [4.59, 3.2, 28.47], [3.05, 4.48, 28.03], [0.2, 4.74, 28.02], [5.0, 2.28, 26.86], [2.14, 1.99, 26.87], [0.56, 0.84, 26.32], [3.41, 3.44, 26.32], [1.73, 4.38, 25.58], [4.58, 4.84, 25.58], [3.38, 2.38, 24.54], [0.53, 1.9, 24.54], [4.56, 0.91, 23.81], [1.7, 3.38, 23.81], [0.1, 4.45, 23.24], [2.96, 4.77, 23.25], [2.12, 2.3, 22.18], [5.0, 1.95, 22.16], [3.41, 0.88, 21.62], [0.52, 3.39, 21.61], [4.53, 4.33, 20.89], [1.67, 4.88, 20.88], [0.57, 2.41, 19.68], [3.4, 1.93, 19.92], [1.64, 0.9, 19.18], [4.26, 3.45, 19.05], [2.77, 4.5, 18.58], [5.65, 4.79, 18.63], [0.48, 7.18, 29.19], [3.33, 6.97, 29.19], [1.74, 6.01, 28.48], [4.59, 8.14, 28.47], [3.05, 9.42, 28.03], [0.2, 9.68, 28.02], [5.0, 7.22, 26.86], [2.14, 6.93, 26.87], [0.56, 5.78, 26.32], [3.41, 8.38, 26.32], [1.73, 9.32, 25.58], [4.58, 9.78, 25.58], [3.38, 7.32, 24.54], [0.53, 6.84, 24.54], [4.56, 5.84, 23.81], [1.7, 8.32, 23.81], [0.11, 9.4, 23.27], [2.97, 9.7, 23.27], [2.12, 7.25, 22.18], [4.98, 6.92, 22.18], [3.4, 5.84, 21.59], [0.52, 8.34, 21.64], [4.56, 9.3, 20.88], [1.71, 9.81, 20.88], [0.54, 7.34, 19.86], [3.41, 6.86, 19.84], [1.46, 5.81, 19.18], [4.51, 8.35, 19.05], [3.03, 9.48, 18.64], [0.22, 9.64, 18.61]], "relaxed_positions_A": [[2.85, 1.65, 6.65], [0.0, 0.01, 7.74], [0.0, 3.3, 8.95], [2.85, 1.65, 10.09], [5.7, 9.88, 11.27], [5.46, 3.2, 12.67], [2.56, 1.62, 13.6], [5.26, 0.0, 14.62], [1.07, 3.63, 16.81], [3.9, 1.73, 16.77], [5.7, 6.59, 6.65], [2.85, 4.95, 7.74], [2.85, 8.24, 8.95], [0.0, 6.59, 10.09], [2.85, 4.94, 11.27], [3.08, 8.15, 12.71], [0.28, 6.54, 13.58], [3.28, 4.94, 14.61], [1.82, 8.64, 16.76], [4.64, 6.67, 16.72], [0.47, 2.28, 29.17], [3.32, 2.07, 29.18], [1.73, 1.11, 28.46], [4.58, 3.24, 28.46], [3.04, 4.52, 28.01], [0.19, 4.77, 28.0], [4.99, 2.32, 26.85], [2.14, 2.03, 26.85], [0.55, 0.87, 26.31], [3.41, 3.48, 26.31], [1.72, 4.42, 25.57], [4.57, 4.88, 25.57], [3.38, 2.42, 24.53], [0.52, 1.94, 24.52], [4.55, 0.94, 23.8], [1.7, 3.41, 23.8], [0.1, 4.5, 23.23], [2.96, 4.81, 23.24], [2.12, 2.34, 22.17], [5.0, 2.01, 22.16], [3.42, 0.91, 21.61], [0.53, 3.43, 21.61], [4.54, 4.4, 20.9], [1.68, 4.91, 20.87], [0.59, 2.39, 19.7], [3.39, 1.99, 19.89], [1.61, 0.91, 19.17], [4.21, 3.5, 19.03], [2.74, 4.56, 18.54], [5.61, 4.76, 18.6], [0.47, 7.22, 29.17], [3.32, 7.01, 29.18], [1.73, 6.04, 28.46], [4.58, 8.18, 28.46], [3.04, 9.46, 28.01], [0.19, 9.71, 28.0], [4.99, 7.26, 26.85], [2.14, 6.97, 26.85], [0.55, 5.81, 26.31], [3.41, 8.42, 26.31], [1.72, 9.36, 25.57], [4.57, 9.82, 25.57], [3.38, 7.36, 24.53], [0.52, 6.87, 24.52], [4.55, 5.88, 23.8], [1.7, 8.35, 23.8], [0.11, 9.45, 23.26], [2.97, 9.74, 23.25], [2.11, 7.27, 22.18], [4.96, 6.97, 22.18], [3.38, 5.87, 21.59], [0.52, 8.37, 21.64], [4.57, 9.36, 20.89], [1.73, 9.81, 20.89], [0.52, 7.36, 19.89], [3.39, 6.91, 19.83], [1.42, 5.88, 19.11], [4.51, 8.34, 19.0], [3.05, 9.53, 18.6], [0.22, 9.61, 18.58]], "largest_force_eV_per_A": 0.071}, "notes_on_the_results": {"warnings": ["The joined cell has rearranged, moving an atom of Sr in SrTl by 1.4 Å, and another search could end elsewhere.", "Alone, the slab of SrTl has rearranged, moving an atom of Tl by 3.4 Å. Its bare levels are that slab's, and the work is measured against it.", "In the joined cell, through much of the slab of SrTl, some distances between neighbours have changed by about 0.3 Å beyond any strain, so it may no longer have the structure that is named.", "The method joins the film to the table's slab again only where under 0.5 J/m² of work is left, so this joined cell is the search's own, and may not be the lowest. A lower one would have a higher work, and could have another line-up and dipole.", "The comparison with measurements had each search's own bare slabs and joined cell, so it doesn't test a work that is found this way."], "why_null": "Values of bare_work_function_eV, contact_potential_eV and other_endings that aren't known to be sound are left out."}, "run_times": ["structure search with the learned potential PET-MAD and D3 (80 atoms): 320 s on 16 vCPUs (AMD EPYC).", "r²SCAN+rVV10 relaxation of a slab in our DFT code, 5 runs (20 to 80 atoms): 15 to 252 s each on 16 vCPUs (AMD EPYC, Intel Xeon).", "r²SCAN+rVV10 single point of a slab in our DFT code, 5 runs (20 to 80 atoms): 15 to 153 s each on 16 vCPUs (AMD EPYC, Intel Xeon).", "r²SCAN+rVV10 single point of the table's slab in our DFT code (20 atoms): 77 s on 16 vCPUs (Intel Xeon)."]}